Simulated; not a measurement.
{"formula": "K3Y3PuS8", "space_group": "R-3m", "property": "effective masses", "method": {"name": "r²SCAN+rVV10 without spin–orbit coupling or phonons, as the bare bands' conductivity masses, averaged over each edge's carriers at 300 K", "program": "The DFT code and BoltzTraP2 26.3.1", "known_error": "We have no test on magnets or on bands as narrow as its electrons', whose masses depend strongly on the functional, and whose real carriers often hop as small polarons."}, "notes": ["A carrier's mass is the harmonic mean over directions.", "The distance to the next band is the least at one k-point, among the states within 0.1 eV of the edge.", "The masses are averaged over magnetic domains.", "A density-of-states mass is that of one band with both spins which would hold as many carriers.", "The moments are held in their order, which a real crystal may have lost at 300 K. Another order, even of nearly the same energy, can halve or double a heavy mass.", "Values are capped at 50 mₑ. A heavier mass is only rough, and the interpolation's noise can make it far too light.", "In reality an actinide's 5f bands are much changed by spin–orbit coupling and by correlation, which are left out, so the figures for any edge that is made of them are only a rough guide.", "Coordinates of k are in the reciprocal axes of the conventional cell.", "The remaining notes are on the crystal's structure and ground state.", "A partly filled 5f shell has several states in r²SCAN, and a calculation can end in one that is up to 0.1 eV per atom above the lowest, with another gap and another ranking of the magnetic orders.", "r²SCAN puts the filled 5f levels of plutonium too high and the empty ones too low, so the real gap may be much wider than r²SCAN's.", "r²SCAN+rVV10 can choose the wrong magnetic order, or give one to a crystal that really has none."], "caution": "Some of these results are doubtful; see the notes after them.", "values": {"electron_mass_mₑ": 9.7, "electron_masses_by_direction_mₑ": {"in the ab plane": 6.5, "along c": "over 50"}, "electron_density_of_states_mass_mₑ": 6.8, "effective_density_of_conduction_states_at_300_K_per_cm3": 4.4e+20, "conduction_bottom_at": "zone-boundary point k = (0, 0.5, 1)", "distance_to_the_next_conduction_band_of_its_spin_eV": 0.09, "distance_to_the_conduction_bottom_of_the_other_spin_eV": 1.15, "hole_mass_mₑ": 2.1, "hole_masses_by_direction_mₑ": {"in the ab plane": 1.5, "along c": 9.9}, "hole_density_of_states_mass_mₑ": 2.0, "effective_density_of_valence_states_at_300_K_per_cm3": 6.9e+19, "valence_top_at": "Γ", "distance_to_the_next_valence_band_of_its_spin_eV": 0.0, "distance_to_the_valence_top_of_the_other_spin_eV": 0.5}, "structure": {"cell": {"a": 8.009, "c": 22.028}, "sites": [["K", "9d", 0.5, 0, 0.5], ["Y", "9e", 0.5, 0, 0], ["Pu", "3a", 0, 0, 0], ["S", "6c", 0, 0, 0.2656], ["S", "18h", 0.1641, 0.8359, 0.0662]], "relaxed_in": "r²SCAN+rVV10", "starting_structure": "a calculated one from the Alexandria database"}, "ground_state": {"method": "r²SCAN+rVV10", "program": "dft", "energy_above_hull_meV_per_atom": 24, "magnetic_order": "ferromagnetic", "kind_of_order_is_decided_in_this_method": false}, "notes_on_the_results": {"notes": ["Electrons, whose edge lies at the zone-boundary point k = (0, 0.5, 1): 6.55 mₑ in the ab plane and 190 along c, with a harmonic mean of 9.67. Their density-of-states mass, that of one band with both spins which would hold as many carriers as all their valleys do, is 6.76 mₑ. At the edge's own wavevector, the next band of its spin lies 0.16 eV higher. Among the states within 0.1 eV of the edge, that vertical distance falls to about 0.09 eV. The other spin's edge lies about 1.15 eV higher.", "The gap of these bands, 0.85 eV, is well under HSE06's, 2.03, so their edges may be other states than the real ones, or have other shapes.", "The remaining notes are on the crystal's structure and ground state.", "The ground state's moments on plutonium are the spins alone, without the orbital moments that spin–orbit coupling brings. The real moments on plutonium, and their order, may be quite different, or they may vanish.", "The magnetic order is undecided, since the lowest states are too close to rank with confidence.", "The gap depends on the order: in r²SCAN+rVV10 and on the same k-points, another state, with opposed spins and no net moment, has a gap that is 0.15 eV wider."]}, "run_times": {"this_property": ["r²SCAN+rVV10 single point with band energies, 5 runs (15 atoms, 105 k-points, spin-polarised): from 66 s (bands at 39 k-points) to 3.5 min (bands at 283 k-points) on 16 vCPUs, summing to 13 min.", "BoltzTraP2, band interpolation and Boltzmann transport (15 atoms, 6 bands, 543 irreducible k-points): 7 s on 4 vCPUs (AMD EPYC).", "Together these used 3.4 vCPU-hours."]}}